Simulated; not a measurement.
{"formula": "Ba4Sb2O", "space_group": "I4/mmm", "property": "dielectric response", "method": {"name": "r²SCAN perturbation theory for the field, and r²SCAN+rVV10 finite displacements for the vibrations, at 0 K", "program": "dft", "known_error": "In our tests against measurements, in r²SCAN, electronic permittivities of main-group and closed-shell compounds were typically 4% too high (65 crystals)."}, "notes": ["In our tests on crystals that have gaps under 1.5 eV and no Pb or Bi, the electronic permittivity was up to 40% off.", "The indices and the reflectance, at normal incidence, hold well below the gap and above the vibrations, and the polarisability is by Clausius and Mossotti's relation. A single permittivity is a mean over directions, and the single index and the reflectance follow from the mean electronic permittivity. The principal indices are listed lowest first, and the birefringence is their spread.", "Tensors have x along a and y in the plane of a and b, and a Born tensor is that of the atom at its site's listed position, with a row for each direction of the field. An element's sites are numbered in the structure's order.", "The listed frequencies are harmonic, at Γ and transverse, with each degenerate set given once, and a negative one is imaginary. Stability away from Γ wasn't calculated.", "The values leave out spin–orbit coupling.", "The remaining notes are on the crystal's structure and ground state.", "Without spin–orbit coupling, a narrow gap in r²SCAN+rVV10 of a compound of Sb, Te, Hg or Tl can be too wide as well as too narrow.", "With spin–orbit coupling a gap in r²SCAN+rVV10 is usually too narrow, so it needn't be nearer the real one than the gap without."], "caution": "Some of these results are doubtful; see the notes after them.", "structure": {"cell": {"a": 5.247, "c": 18.236}, "sites": [["Ba", "4c", 0, 0.5, 0], ["Ba", "4e", 0, 0, 0.1704], ["Sb", "4e", 0, 0, 0.3623], ["O", "2a", 0, 0, 0]], "relaxed_in": "r²SCAN+rVV10", "starting_structure": "a calculated one from the Materials Project"}, "values": {"static_permittivity": null, "electronic_permittivity": 8.0, "ionic_permittivity": null, "refractive_index": 2.83, "principal_refractive_indices": [2.746, 2.869, 2.869], "birefringence": 0.123, "reflectance_below_the_gap": 0.228, "electronic_polarisability_Å3_per_formula_unit": 42.0, "static_permittivity_tensor": null, "electronic_permittivity_tensor": [[8.23, 0, 0], [0, 8.23, 0], [0, 0, 7.54]], "born_charges_e": [{"site": "Ba1", "mean": 2.58, "tensor": [[2.78, 0, 0], [0, 2.73, 0], [0, 0, 2.24]]}, {"site": "Ba2", "mean": 2.6, "tensor": [[2.61, 0, 0], [0, 2.61, 0], [0, 0, 2.58]]}, {"site": "Sb", "mean": -3.59, "tensor": [[-3.63, 0, 0], [0, -3.63, 0], [0, 0, -3.52]]}, {"site": "O", "mean": -3.18, "tensor": [[-3.47, 0, 0], [0, -3.47, 0], [0, 0, -2.59]]}], "infrared_active_frequencies_cm-1": [-81, 54, 77, 105, 107, 146, 215], "permittivity_that_each_adds": null, "other_optical_frequencies_cm-1": [56, 57, 81, 86, 112], "highest_polar_longitudinal_frequency_cm-1": 260}, "ground_state": {"method": "r²SCAN+rVV10", "program": "dft", "energy_above_hull_meV_per_atom": 0, "magnetic_order": "none"}, "notes_on_the_results": {"notes": ["The least direct gap is only 0.91 eV in r²SCAN, whose gaps are usually too narrow, so the electronic permittivity and the figures that follow from it may be too large. In our tests r²SCAN's ε∞ was 7% above measurement in GaAs, but 29% in Cu₂O, whose band edge has d states.", "The static permittivity is too unsure to count as a result. A vibration at Γ is imaginary, at 81i cm⁻¹, so in r²SCAN+rVV10 the crystal would distort, unless zero-point motion or heat holds it. The ions' response holds only at a minimum. Moving the atoms along the vibration at 81i cm⁻¹ would lower the space group to I4mm. From the electrons and the real vibrations alone, the static permittivity would be 24.8 in the plane of a and b and 12.9 along c, with a mean of 20.9.", "The lowest optical vibration's kinetic energy is 64% O and 34% Ba, and the highest one's 92% O.", "By site, the lowest vibration's kinetic energy is 64% O and 29% Ba2.", "The structure's symmetry forbids piezoelectricity."]}, "run_times": {"this_property": ["r²SCAN+rVV10 finite-difference Γ-point phonons with their ground state (7 atoms, 100 k-points): 9.3 min on 4 vCPUs (Intel Xeon 6975P-C).", "r²SCAN DFPT permittivity and Born charges with their ground state (7 atoms, 100 k-points, 240-point k-mesh for the field's response in a reduced basis): 22 min on 4 vCPUs (Intel Xeon Platinum 8488C).", "Together these used 2.1 vCPU-hours."]}}